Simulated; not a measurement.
{"formula": "Ca2AlTiO5", "space_group": "Cc", "property": "effective masses", "method": {"name": "r²SCAN+U without spin–orbit coupling or phonons, as the bare bands' conductivity masses, averaged over each edge's carriers at 300 K", "program": "The DFT code and BoltzTraP2 26.3.1"}, "notes": ["A carrier's mass is the harmonic mean over directions.", "The distance to the next band is the least at one k-point, among the states within 0.1 eV of the edge.", "A density-of-states mass is that of one band with both spins which would hold as many carriers.", "The moments are held in their order, which a real crystal may have lost at 300 K. Another order, even of nearly the same energy, can halve or double a heavy mass.", "Values are capped at 50 mₑ. A heavier mass is only rough, and the interpolation's noise can make it far too light.", "These masses can depend strongly on the U, and with the same U two codes differed by a quarter in one of our tests. Real carriers in such a crystal may hop as small polarons, which are left out.", "Coordinates of k are in the reciprocal axes of the conventional cell.", "The remaining notes are on the crystal's structure and ground state.", "r²SCAN+U can choose the wrong magnetic order, or give one to a crystal that really has none.", "A U can give moments to a compound with one d electron that really has none, as it does the metal SrVO₃, and VO₂, whose ions really pair.", "With a U, an order of the d orbitals can distort a crystal far more than it really does."], "caution": "Some of these results are doubtful; see the notes after them.", "values": {"electron_mass_mₑ": 1.1, "electron_masses_by_direction_mₑ": {"along b": 0.72, "along c": 0.77, "normal to the bc plane": 21}, "electron_density_of_states_mass_mₑ": 1.0, "effective_density_of_conduction_states_at_300_K_per_cm3": 2.7e+19, "conduction_bottom_at": "Γ", "distance_to_the_next_conduction_band_of_its_spin_eV": 0.5, "distance_to_the_conduction_bottom_of_the_other_spin_eV": 0.44, "hole_mass_mₑ": 8.2, "hole_masses_by_direction_mₑ": {"along c": 4.6, "along b": 7.4, "normal to the bc plane": "over 50"}, "hole_density_of_states_mass_mₑ": 12, "effective_density_of_valence_states_at_300_K_per_cm3": 9.8e+20, "valence_top_at": "near k = (1.17, 0, −0.33)", "distance_to_the_next_valence_band_of_its_spin_eV": 0.0, "distance_to_the_valence_top_of_the_other_spin_eV": 2.99}, "structure": {"cell": {"a": 15.404, "b": 5.653, "c": 5.456, "beta": 110.07}, "sites": [["Ca", "4a", 0, 0.2209, 0], ["Ca", "4a", 0.2263, 0.2754, 0.1593], ["Al", "4a", 0.3606, 0.1781, 0.7855], ["Ti", "4a", 0.1122, 0.2511, 0.5827], ["O", "4a", 0.0934, 0.4577, 0.8444], ["O", "4a", 0.1308, 0.0429, 0.3212], ["O", "4a", 0.2598, 0.332, 0.7597], ["O", "4a", 0.359, 0.0871, 0.4656], ["O", "4a", 0.4654, 0.3267, 0.9189]], "relaxed_in": "r²SCAN+U (U = 1.4 eV on Ti)", "starting_structure": "a calculated one from the Materials Project"}, "ground_state": {"method": "r²SCAN+U", "program": "dft", "energy_above_hull_meV_per_atom": 13, "magnetic_order": "ferromagnetic", "kind_of_order_is_decided_in_this_method": false}, "notes_on_the_results": {"notes": ["Holes, whose edge lies at a point near k = (1.17, 0, −0.33): 4.56 mₑ along c, 7.36 along b and 100 normal to the bc plane, with a harmonic mean of 8.23. Their density-of-states mass, that of one band with both spins which would hold as many carriers as all their valleys do, is 11.5 mₑ. At the edge's own wavevector, the next band of its spin lies 0.26 eV lower. Among the states within 0.1 eV of the edge, that vertical distance falls to zero. The other spin's edge lies about 2.99 eV lower.", "The gap of these bands, 1.11 eV, is well under HSE06's, 1.94, but HSE06 can overstate the gaps of such compounds, so either may be the nearer.", "The remaining notes are on the crystal's structure and ground state.", "The crystal's relaxation began in space group Ima2 with 18 atoms in the primitive cell, and didn't keep that symmetry.", "The magnetic order is undecided, since the lowest states are too close to rank with confidence."], "on_the_method": {"known_error": "We have no test on magnets or on bands as narrow as its holes', whose masses depend strongly on the functional and the U, and whose real carriers often hop as small polarons."}}, "run_times": {"this_property": ["r²SCAN+U single point with band energies, 6 runs (18 atoms, 288 k-points, spin-polarised): from 26 s (bands at 1 k-point) to 97 s (bands at 320 k-points) on 16 vCPUs (AMD EPYC), summing to 5.7 min.", "BoltzTraP2, band interpolation and Boltzmann transport (18 atoms, 4 bands, 600 irreducible k-points): 6 s on 4 vCPUs (AMD EPYC).", "Together these used 92 vCPU-minutes."]}}